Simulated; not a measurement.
{"formula": "Mn2AlCr3Se8", "space_group": "R-3m", "property": "band gap and magnetic moments under pressure", "method": {"name": "r²SCAN, from cells of slightly less and more volume with the shape and atoms relaxed, at 0 K", "program": "dft", "known_error": "In our tests of r²SCAN on nine mostly stiff crystals without moments, the gap's dE/d ln V was on average 1.0 eV from the measured one and its dE/dP 7 meV per GPa, though a soft crystal's error per GPa can be many times that, and those tests say nothing of a magnet's slopes."}, "notes": ["The remaining notes are on the crystal's structure and ground state.", "r²SCAN can choose the wrong magnetic order, or give one to a crystal that really has none."], "caution": "Some of these results are doubtful; see the notes after them.", "structure": {"cell": {"a": 7.558, "c": 18.407}, "sites": [["Mn", "6c", 0, 0, 0.3757], ["Al", "3a", 0, 0, 0], ["Cr", "9d", 0.5, 0, 0.5], ["Se", "6c", 0, 0, 0.2395], ["Se", "18h", 0.1523, 0.8477, 0.0868]], "relaxed_in": "r²SCAN", "starting_structure": "a calculated one, made by putting other elements into a structure from the Materials Project or the Crystallography Open Database and relaxing it with the learned potential PET-OMat"}, "values": {"gap_slope_with_pressure_meV_per_GPa": 7.0, "gap_slope_with_log_volume_eV": -0.52, "least_direct_gap_slope_with_log_volume_eV": -1.02, "log_moment_slope_with_log_volume": 0.27, "hydrostatic_bulk_modulus_GPa": 74.2}, "ground_state": {"method": "r²SCAN", "program": "dft", "energy_above_hull_meV_per_atom": 7, "band_gap_eV": 0.66, "magnetic_order": "ferromagnetic"}, "notes_on_the_results": {"notes": ["With 2% less and more volume (steps of 0.02 in ln V), and the shape and atoms relaxed, in the same magnetic order, the pressure changes by +1.55 and −1.42 GPa, which is a bulk modulus of 74.2 GPa. Each 1% of volume changes a by 0.33% and c by 0.33%.", "The r²SCAN gap changes by +9 meV when squeezed and by −11 meV when stretched, so dE/d ln V is −0.52 eV and dE/dP is 7.0 meV per GPa.", "The least direct gap changes by +20 meV when squeezed and by −21 meV when stretched, so its dE/d ln V is −1.02 eV and its dE/dP is 13.8 meV per GPa.", "The integral of the spin density's size, which is 1.47 μB per atom, changes by −0.53% when squeezed and by +0.54% when stretched, so d ln m/d ln V is 0.27. The net moment doesn't change.", "A slope of under 1 eV in the volume is within the method's error, so even its sign is unsure.", "The remaining notes are on the crystal's structure and ground state.", "The gap depends on the magnetic order: on the k-points of the final runs in r²SCAN, an order with opposed spins at +2.7 meV per Mn or Cr atom has a gap about 0.4 eV wider than the given order's.", "Without a U, the gap in r²SCAN of a compound with moments on an open d shell can be several times too narrow."]}, "run_times": {"this_property": ["r²SCAN relaxation in a fixed cell, 5 runs (14 atoms, 5×5×5 k-mesh, spin-polarised): from 15 s (1 step) to 36 s (4 steps) on 16 vCPUs (AMD EPYC), summing to 1.9 min.", "r²SCAN single point with band energies, 3 runs (14 atoms, 5×5×5 k-mesh, bands at 16 k-points, spin-polarised): 12 to 14 s each on 16 vCPUs (AMD EPYC), summing to 38 s.", "Together these used 40 vCPU-minutes."]}}